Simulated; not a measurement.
{"film": "amorphous Ga–Zn oxide (Ga:Zn = 2:1)", "defect": "one added H", "method": "Plane-wave PAW DFT in VASP 6.6.1, with the potentials In_d, Ga_d_GW, Zn, O and H, at 450 eV, in a periodic amorphous cell of about 72 metal atoms, made self-consistent at the one k-point (¼, ¼, ¼). Each run begins with a rough one in PBEsol, which in a charged cell gives a BRMIX warning, as it starts from neutral atoms. Every run is a single point at a structure that r²SCAN relaxed in our DFT code, in a cell that a learned potential had quenched. A defect's structure is a minimum from a search about one site. It needn't be the lowest there, nor its charge the stable one. The cell has one defect for about 100 O, and a uniform background cancels any charge. Its O are matched to the perfect film's by the least movement, which also names any vacant site, and a distance from the defect is from the nearest of that site and its H. r²SCAN and LAK are meta-GGAs, and HSE06 is a screened hybrid. A shift is a core electron's binding energy, as XPS sees it, less its element's mean in the perfect cell. An initial-state shift has no hole, and is that of the depth of r²SCAN's 1s level, for the metals too. A shift with the hole comes from the cost in total energy of taking an electron from one atom's O 1s, In 3d, Ga 2p or Zn 2p shell and out of the cell, while the valence electrons relax, without spin, and the atoms and the other core electrons are held. That cost less the 1s level's depth is set against its mean over eight O, or two atoms of that metal, drawn at random from the perfect cell, and the difference is added to the initial-state shift. A defect's cell is aligned with the perfect one on the levels of the half of the atoms that lie furthest from the defect. The atoms described are any hydroxyl's O, the nearest metal to any H on metal and, where electrons are trapped, the nearby metal or pair of metals whose spheres gain most s electrons in r²SCAN. Beside an H, those must also match the metals that hold the electrons in our DFT code. If that leaves no O or no metal, the most changed one is added, which is that within 4 Å whose 1s level the defect moves most, up or down. In, Ga and Zn count as bonded to O within 2.65, 2.35 and 2.5 Å, and to H within 2.45, 2.2 and 2.25, and H to O within 1.3.", "film's_making": "The film is modelled by 8 cubic, periodic and stoichiometric cells of 168 atoms, with no surface and no hydrogen of their own. A learned potential cooled each from a melt, at 10 K/ps from 1,900 to 700 K, at no pressure. r²SCAN relaxed the cells to zero pressure, though a cube keeps a shear stress of about 1 GPa, and aged them: it put a vacancy (neutral, and +2) or a proton at each O, or a hydride beside each metal atom, relaxed, undid that and relaxed again, and kept any form that was over 0.04 eV lower with no O–O or metal–metal bond. A wider search can still find lower ones. A sputtered or ALD film isn't made so, and its structure may differ.", "known_errors": "An initial-state shift can have the wrong sign beside a defect: in our first 450 or so defects, r²SCAN's hole added 0.4 to 1.0 eV at a hydroxyl, and took 0.3 to 1.0 eV from a metal with trapped electrons, 0.2 ± 0.1 from a hydride's metal and 0.1 ± 0.2 from an O beside a vacancy. Beside a charged defect that was alone, with no free carriers, the shifts would be roughly 0.2 eV higher for each positive charge and lower for each negative one, which can be 100% of them, and that isn't added. The few drawn atoms leave the zero of the shifts with a hole unsure by about 0.04 eV, or 8% of a shift of 0.5 eV. In five defects' cells, a cutoff of 600 eV or four k-points moved r²SCAN's shifts by at most 0.01 eV, or 2% of their mean size. Between gases, such shifts were within about 5% of those of PySCF with all electrons, though each metal had only two or three gases. No larger cell was tried, and no second code has repeated a film.", "lab_check": "Against hydroxyls' measured O 1s shifts in eight crystalline hydroxides and oxyhydroxides, r²SCAN's were 14% (0.16 eV) off on average, mostly too small, which passes our bar of 25%. LAK's and HSE06's were 12% off. In amorphous InGaZnO₄, ZnGa₂O₄ and ZnAl₂O₄, seven separations of O 1s from a metal's line, less the same in that metal's own oxide, were 92% (0.23 eV) off in r²SCAN, which misses that bar, though the sources themselves scatter by 0.1 to 0.3 eV. The shifts of metal–metal bonds in GaSe and InSe had the right sign and were 33% too small, but are too few for a test. No shift at a vacancy or a hydride was checked.", "series": "XPS shifts: added H atoms in amorphous Ga–Zn oxide (Ga:Zn = 2:1)", "cell": {"name": "cell 4, site 161", "atoms_with_no_defect": "Ga48 Zn24 O96", "side_Å": 12.8, "film's_density_g/cm³": 5.08}, "charge": "−1", "hydrogen_is": "a hydroxyl", "atoms_within_4_Å_of_the_defect_or_described_below,_by_their_numbers_in_this_cell,_xyz_in_Å": "H 168: 0.00 0.00 0.00; O 95: 0.59 0.78 -0.16; O 149: -0.74 -1.30 0.65; Zn 66: -0.53 2.23 -0.39; Ga 5: 0.30 -1.11 2.10; Ga 29: -0.29 -2.38 -0.70; Zn 54: 1.99 0.64 -1.51; O 158: 2.09 -1.01 1.60; O 162: 1.49 -2.35 -1.17; O 72: -1.41 -1.82 -2.04; O 142: -0.21 0.43 3.07; Ga 26: 2.79 -1.85 0.07; O 161: -2.43 2.52 0.02; O 145: -3.50 -0.17 -0.49; O 121: -0.25 3.33 1.38; O 146: 3.54 -0.54 -0.96; O 147: 2.38 2.04 2.03; O 132: -0.56 3.01 -2.20; Ga 42: -3.35 1.50 -1.19; O 74: -2.43 0.96 -2.86; O 96: 2.96 2.30 -1.03; Ga 20: 3.14 0.40 2.32; Zn 57: 2.04 -1.59 -2.97; O 122: -2.71 -1.08 2.65; Ga 23: -2.07 0.49 3.37; Ga 25: -3.23 -1.74 -1.59; Zn 58: 1.24 1.05 -3.80", "about_this_form": ["In r²SCAN this form's highest filled level lies over the conduction edge or within 0.3 eV of it, so in a larger cell the band may take its electrons.", "Its H is bonded as at charge +1, and metals nearby trap the two further electrons. Except in Ga-rich films with no In, such forms nearly always lie over their site's form at +1 in HSE06, even with the Fermi level at the conduction edge."], "atoms": [{"line": "O 1s of atom 95", "is": "a hydroxyl's O", "neighbours_(and_how_many_O_each_metal_has)": "Zn at 1.85 Å (4 O), Zn at 1.95 Å (3 O); H at 0.988 Å", "from_the_defect_Å": 0.99, "in_the_perfect_film": "Ga at 1.92 Å (4 O), Zn at 1.94 Å (4 O), Zn at 2.00 Å (4 O), Zn at 2.16 Å (4 O)", "moved_from_there_Å": 1.51, "initial-state_shift_in_r²SCAN_eV": -0.48, "of_which_the_change_from_the_perfect_film_eV": -0.85, "shift_with_the_hole_eV": {"r²SCAN": -0.1, "LAK": -0.02, "HSE06": -0.2}}, {"line": "Zn 2p of atom 58", "is": "a metal with a share of the trapped electrons", "neighbours": "O at 1.98, 2.05 and 2.15 Å; nearest metal Zn at 2.45 Å", "from_the_defect_Å": 4.13, "in_the_perfect_film": "O at 1.96, 1.99, 2.00 and 2.16 Å; nearest metal Zn at 2.77 Å", "moved_from_there_Å": 0.34, "s_electrons_gained_in_r²SCAN": 0.12, "initial-state_shift_in_r²SCAN_eV": 0.4, "of_which_the_change_from_the_perfect_film_eV": -0.31, "shift_with_the_hole_eV": {"r²SCAN": -0.42, "LAK": -0.46, "HSE06": -0.55}}, {"line": "Zn 2p of atom 54", "is": "a metal with a share of the trapped electrons", "neighbours": "O at 1.95, 1.98 and 2.03 Å; nearest metal Zn at 2.45 Å", "from_the_defect_Å": 2.58, "in_the_perfect_film": "O at 1.87, 1.91, 1.94 and 2.14 Å; nearest metal Ga at 2.76 Å", "moved_from_there_Å": 0.45, "s_electrons_gained_in_r²SCAN": 0.06, "initial-state_shift_in_r²SCAN_eV": 0.03, "of_which_the_change_from_the_perfect_film_eV": -0.29, "shift_with_the_hole_eV": {"r²SCAN": -0.92, "LAK": -0.99, "HSE06": -1.1}}], "other_atoms_within_4_Å": {"columns": "the atom (and its neighbours), its distance from the defect in Å, its initial-state shift in r²SCAN, and the change in that from the perfect film, in eV", "rows": ["O 149 (Ga2) 1.63 -0.60 0.06", "Zn 66 (4 O) 2.33 0.07 -0.34", "Ga 5 (4 O) 2.39 -0.11 -0.04", "Ga 29 (4 O) 2.49 -0.04 0.15", "O 158 (Ga3) 2.82 0.34 -0.22", "O 162 (Ga2Zn) 3.02 0.18 -0.25", "O 72 (Ga2Zn) 3.08 0.23 0.10", "O 142 (Ga3) 3.11 0.68 0.04", "Ga 26 (4 O) 3.35 -0.05 -0.27", "O 161 (Ga2Zn) 3.50 -0.12 0.11", "O 145 (Ga3) 3.54 0.13 0.14", "O 121 (Ga2Zn2) 3.61 0.57 0.07", "O 146 (Ga2Zn) 3.71 -0.43 -0.46", "O 147 (Ga2, was Ga3) 3.73 -0.53 -0.79", "O 132 (Ga2Zn) 3.77 0.12 0.15", "Ga 42 (4 O) 3.86 0.36 0.12", "O 74 (Ga3) 3.87 0.54 0.00", "O 96 (Ga2Zn) 3.88 -0.40 -0.42", "Ga 20 (4 O) 3.93 -0.15 -0.41", "Zn 57 (4 O) 3.94 0.26 -0.30", "O 122 (Ga2Zn) 3.94 0.16 0.05", "Ga 23 (4 O) 3.99 0.45 0.08", "Ga 25 (5 O) 4.00 0.22 0.13"]}, "initial-state_shifts_in_r²SCAN_of_the_cell's_95_O_other_than_a_hydroxyl's": {"mean_change_from_the_perfect_film_of_the_14_within_4_Å_eV": -0.1, "greatest_eV": {"here": 0.74, "at_the_same_sites_in_the_perfect_film": 1.01}, "number_over_+0.8_eV": {"here": 0, "at_the_same_sites_in_the_perfect_film": 1}}, "rough_addition_to_the_shifts_beside_the_defect_if_it_were_alone,_with_no_background_or_free_carriers,_as_a_point_charge_in_the_film's_calculated_static_permittivity_eV": -0.26, "mean_seconds_for_one_hole_on_16_vCPUs,_with_the_last_two_starting_from_r²SCAN's_orbitals": {"the start in PBEsol": 253, "r²SCAN": 323, "LAK": 329, "HSE06": 2902}, "run_times": ["r²SCAN ground state, with core levels and field gradients, in VASP, 2 runs (168 to 169 atoms): 414 to 762 s each on 16 vCPUs (AMD EPYC).", "single points with a core hole in r²SCAN, then LAK, then HSE06, in VASP, 3 runs (169 atoms): 3,671 to 3,942 s each on 16 vCPUs (AMD EPYC).", "LAK ground state, with core levels and field gradients, in VASP (169 atoms): 755 s on 16 vCPUs (AMD EPYC).", "HSE06 ground state, with core levels and field gradients, in VASP (169 atoms): 3,136 s on 16 vCPUs (Intel Xeon)."]}